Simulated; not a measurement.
{"title": "First ligand exchange, on hydroxylated α-Al₂O₃(0001), with 5.1 terminal OH and 5.1 bridging OH per nm²: ZnEt₂ binds at O–H and loses Et as C₂H₆", "sort": "first ligand exchange", "process": "Steps of this sort occur in a precursor's half-cycle of atomic layer deposition. These molecules and this surface are one of many combinations that were calculated for comparison, and need not be a working process.", "equation": "O–H* + ZnEt₂ → O–ZnEt* + C₂H₆", "notation": "A star marks what is bound to the surface. Et is ethyl.", "surface": "hydroxylated α-Al₂O₃(0001), with 5.1 terminal OH and 5.1 bridging OH per nm²", "molecules": ["ZnEt₂, diethylzinc (DEZ)", "C₂H₆, ethane"], "series": [{"series": "on several surfaces: ZnEt₂ binds at X–H and loses Et as C₂H₆", "what_changes": "the surface", "here": "hydroxylated α-Al₂O₃(0001), with 5.1 terminal OH and 5.1 bridging OH per nm²"}], "method": {"slab": "The slab was cut from the bulk crystal, with 4 Al–O₃–Al layers, of which the lowest is held. Water was split on it, at places that were sought with the learned potential PET-MAD and ranked in r²SCAN+rVV10. Its back has the same ending, which is held too. The cell has r²SCAN+rVV10's own lattice constants. For this record DFT relaxed all but the 56 held atoms of the slab's 182 (Al₅₆H₂₈O₉₈), in a periodic cell of 12.58 by 12.58 Å at 120° (1.37 nm²) that is 30 Å high. Any DFT that went into making the slab beforehand, as for its lattice constants, was done in our DFT code, another plane-wave PAW code.", "dft": "Plane-wave PAW DFT in VASP 6.6.1, with a cutoff of 500 eV, the Γ point alone, Gaussian smearing of 0.01 eV and a dipole correction. Each gas is one molecule in a box, at the same cutoff. The PAW datasets are VASP's Al, C_GW_new, H_GW, O_GW_new and Zn_GW, whose projectors are applied in real space on slabs. Structures were converged on r²SCAN+rVV10's own forces, to 0.03 eV/Å unless a doubt says otherwise, by our optimiser, in which a learned potential only chooses the next point. Each energy is then a single point from a fresh start, with its total moment held at a whole number. Where a closed shell on a slab had orbitals that polarise easily, or a narrow gap, a start with opposed moments was tried too, and a triplet if that won, if the gap was narrow or, in r²SCAN+rVV10, if one atom had filled and empty levels close together. A molecule with a small gap was tried at other total moments. Other methods began from r²SCAN+rVV10's moments, and on a slab kept an open shell's total. The lowest state is given, and that search can miss a lower one. The values in HSE06-D3(BJ), rev-vdW-DF2 and RPBE are such single points on r²SCAN+rVV10's structures, and not those methods' own minima or saddles. RPBE has no dispersion term, so can put a state that dispersion binds, as it does a large adsorbed molecule, far too high. Short launches in RPBE start each run, seed its spins, and print the charges of r²SCAN+rVV10's orbitals, which they then hold still. Their energies and forces, of which VASP can warn, aren't used.", "search": "Paths were searched with the potential PET-MAD (PET-MAD-S 1.6, learned from r²SCAN without spin), with D3(BJ) added. From 26 choices of reacting atoms it relaxed 206 poses with the bonds half made, tried to climb from 32 of them to saddles, and drove the bonds from 20 other starts, and found 31 paths, repeats included. The choices were of these sorts: at an OH bonded to one Al, with that group's own hydrogen; at an OH bonded to three Al, with that group's own hydrogen; at an OH bonded to three Al, with the proton of a neighbour, an OH bonded to one Al; at an OH bonded to one Al, with the proton of a neighbour, an OH bonded to three Al; at an O atom bonded to three Al, with the proton of a neighbour, an OH bonded to three Al; at an OH bonded to three Al, with that group's own hydrogen, from a start that also touches an O atom bonded to three Al; at an OH bonded to one Al, with that group's own hydrogen, from a start that also touches an O atom bonded to three Al; at an OH bonded to three Al, with that group's own hydrogen, from a start that also touches an OH bonded to one Al. A second learned potential made 188 further searches for saddles and relaxed 200 poses of the adsorbed gas. The path that is given began as the second potential's proposal. 5 of the lowest paths were then tried in DFT. The record gives one that runs downhill from the gas if there is one, and otherwise the lowest, preferring those without side reactions. Each saddle has a negative curvature in DFT, and was followed down on both sides. A lower path, or another reaction altogether, may exist. Any barrier between the gas and the path's start wasn't searched for in DFT.", "zero_point_terms": "They are harmonic, from the vibrations of 18 atoms at and around the reacting bonds, with all the others held. Each is for r²SCAN+rVV10's own states, and needn't suit a method whose value is between others. None is given for a value whose free molecule isn't wholly among those atoms. DFT's are from central differences of 0.03 Å, which soften the turning of an X–H, so that a free H₂'s or HF's reads up to about 200i cm⁻¹. "}, "known_errors": ["This sort of step missed our check against measurements. Against 4 measured apparent activation energies, of silanes with silica's OH and of water with Al–CH₃, with zero-point terms added, r²SCAN+rVV10 was off by 0.27 eV on average (31% of their mean size), and too low in 2. On the same structures the error was 0.26 eV (30%) in HSE06-D3(BJ), 0.28 eV (33%) in rev-vdW-DF2, 0.48 eV (56%) in RPBE. Of 5 differences over 0.3 eV between those cases, r²SCAN+rVV10 had the right sign in 3, and was off by 0.45 eV (55%) on average. One reference was measured in supercritical CO₂, and one is our slope through two measured rates. No barrier of a metal precursor, or on a nitride, was checked. As a rough test of energies, one molecule's ligand exchanges in r²SCAN+rVV10 released this share of a whole cycle's measured heat, which includes the film's condensation: 72% for Al₂O₃. These checks, and any counts of repeated searches, are from calculations in our DFT code, another code. On our DFT code's structures for 81 cases, VASP's barriers and energies differed from that code's by a mean 0.016 eV in r²SCAN+rVV10 (1.4% of their mean size), by 0.009 eV or less in HSE06-D3(BJ) and RPBE (under 1%), and by 0.031 eV in rev-vdW-DF2 (3%). In the 38 quickest of 64 cases that were repeated whole, r²SCAN+rVV10's values differed by a median 0.013 eV (1%). But three of those searches ended with another path or site, and had values up to fourfold, or 1.5 eV, apart.", "In 97 random steps of this kind, searched with one potential, a second search with twice the tries found a path more than 0.1 eV lower, or one with no barrier, in 16, where barriers averaged 0.9 eV. Three slower ones hadn't ended, and neither search can find a mechanism that wasn't among its routes.", "In our DFT code, a finer k-mesh moved barriers and reaction energies by under 0.01 eV on average (under 1%), and by 0.17 eV at most.", "Energies are electronic ones, extrapolated to no smearing, with no zero-point, thermal or entropy terms and no spin–orbit coupling. They hold for this slab and coverage, and the slab's size wasn't varied for this case."], "reacting_bonds": {"site_and_mechanism": "at an OH bonded to one Al, with the proton of a neighbour, an OH bonded to three Al", "bonds_to_form": ["H163–C185", "Zn183–O170"], "bonds_to_break": ["O151–H163", "Zn183–C185"]}, "outcome": "One saddle was found on the path.", "values": [{"quantity": "barrier", "definition": "The energy of the saddle less that of the adsorbed complex. The path itself starts 0.11 eV above the latter, and no barrier between those two was calculated.", "eV": {"r²SCAN+rVV10": 0.59, "HSE06-D3(BJ)": 0.65, "rev-vdW-DF2": 0.65, "RPBE": 1.01}, "agreement": "The slab's 3 methods with dispersion span 0.06 eV, or 10% of r²SCAN+rVV10's value.", "zero_point_term_to_add_eV": {"r²SCAN+rVV10": -0.1}}, {"quantity": "saddle's energy from the gas", "definition": "The energy of the saddle less that of the reactants apart. It's negative where the saddle lies below the gas's level.", "eV": {"r²SCAN+rVV10": -0.18, "HSE06-D3(BJ)": -0.1, "rev-vdW-DF2": 0.12, "RPBE": 1.55}, "agreement": "The slab's 3 methods with dispersion disagree on the sign, and span 0.30 eV, or 167% of r²SCAN+rVV10's value. RPBE, without dispersion, has the opposite sign to r²SCAN+rVV10."}, {"quantity": "reverse barrier", "definition": "The energy of the saddle less that of the path's end.", "eV": {"r²SCAN+rVV10": 2.01, "HSE06-D3(BJ)": 2.1, "rev-vdW-DF2": 2.03, "RPBE": 2.57}, "agreement": "The slab's 3 methods with dispersion span 0.09 eV, or 4% of r²SCAN+rVV10's value.", "zero_point_term_to_add_eV": {"r²SCAN+rVV10": -0.13}}, {"quantity": "largest rise", "definition": "Each method's own largest rise from one state to a later one, between the reactants and the products, among the states that it calculated. In r²SCAN+rVV10 it's from the adsorbed complex to the saddle.", "eV": {"r²SCAN+rVV10": 0.59, "HSE06-D3(BJ)": 0.65, "rev-vdW-DF2": 0.65, "RPBE": 1.55}, "agreement": "The slab's 3 methods with dispersion span 0.06 eV, or 10% of r²SCAN+rVV10's value.", "zero_point_term_to_add_eV": {"r²SCAN+rVV10": -0.1}}, {"quantity": "adsorption energy", "definition": "The energy of the adsorbed complex less that of the reactants apart. It's negative where the gas binds, before it reacts. Only places near the reacting sites were searched.", "eV": {"r²SCAN+rVV10": -0.77, "HSE06-D3(BJ)": -0.75, "rev-vdW-DF2": -0.54, "RPBE": 0.54}, "agreement": "The slab's 3 methods with dispersion agree on the sign, and span 0.23 eV, or 30% of r²SCAN+rVV10's value. RPBE, without dispersion, has the opposite sign to r²SCAN+rVV10."}, {"quantity": "reaction energy", "definition": "The energy of the products apart less that of the reactants apart. It's negative where the step releases energy. The surface after was relaxed from this path's end, and may not be in its lowest form.", "eV": {"r²SCAN+rVV10": -1.87, "HSE06-D3(BJ)": -1.86, "rev-vdW-DF2": -1.65, "RPBE": -1.23}, "agreement": "The slab's 3 methods with dispersion agree on the sign, and span 0.22 eV, or 12% of r²SCAN+rVV10's value. RPBE, without dispersion, has the same sign as r²SCAN+rVV10."}, {"quantity": "reaction energy to the lowest product found", "definition": "The same equation's energy, to the lowest product of a separate search over sites and conformers, which a learned potential proposed and DFT relaxed. No path to that product was calculated. This case's series take this value. Its route or site, before it relaxed: at an OH bonded to three Al, with that group's own hydrogen, from a start that also touches an OH bonded to one Al. In it O150 is bonded to Al156, Al129, Al125 and Zn183; O172 is bonded to H179, Al156 and Zn183; Zn183 is bonded to C192, O145, O150 and O172. It's the lower of the two in r²SCAN+rVV10, but in RPBE the product of the plain reaction energy lies lower.", "eV": {"r²SCAN+rVV10": -2.08, "HSE06-D3(BJ)": -2.04, "rev-vdW-DF2": -1.73, "RPBE": -0.95}, "agreement": "The slab's 3 methods with dispersion agree on the sign, and span 0.35 eV, or 17% of r²SCAN+rVV10's value. RPBE, without dispersion, has the same sign as r²SCAN+rVV10."}, {"quantity": "reaction energy before anything leaves", "definition": "The energy of the path's end less that of the reactants apart.", "eV": {"r²SCAN+rVV10": -2.2, "HSE06-D3(BJ)": -2.2, "rev-vdW-DF2": -1.91, "RPBE": -1.02}, "agreement": "The slab's 3 methods with dispersion agree on the sign, and span 0.29 eV, or 13% of r²SCAN+rVV10's value. RPBE, without dispersion, has the same sign as r²SCAN+rVV10."}, {"quantity": "desorption energy of what leaves", "definition": "The energy of the products apart less that of the path's end. It includes the surface's relaxation afterwards, and no barrier to it was searched for.", "eV": {"r²SCAN+rVV10": 0.32, "HSE06-D3(BJ)": 0.34, "rev-vdW-DF2": 0.27, "RPBE": -0.22}, "agreement": "The slab's 3 methods with dispersion agree on the sign, and span 0.07 eV, or 22% of r²SCAN+rVV10's value. RPBE, without dispersion, has the opposite sign to r²SCAN+rVV10.", "zero_point_term_to_add_eV": {"r²SCAN+rVV10": -0.03}}], "rate_constants": {"about": "log₁₀ of rates in s⁻¹ over one saddle at one site, by harmonic transition-state theory. Each takes its method's energies, and r²SCAN+rVV10's quantum vibrations of the atoms that the zero-point terms cover, with those under 50 cm⁻¹ raised to that. The spread is that of the methods with dispersion. It isn't the whole error, since tunnelling, other paths, anharmonic motion and the other atoms' entropy are left out. None is given where a barrier is too low for the theory, or from a molecule that the method binds by under 3kT. They haven't been checked against measurements, and aren't rates of growth or etching.", "tables": [{"of": "From the adsorbed complex over the saddle. The molecule can desorb instead, so this doesn't rank gases by how readily they react.", "rates": [{"celsius": 100, "log10_per_second": {"r²SCAN+rVV10": 5.3, "HSE06-D3(BJ)": 4.5, "rev-vdW-DF2": 4.5, "RPBE": null}, "spread_in_decades": 0.8}, {"celsius": 200, "log10_per_second": {"r²SCAN+rVV10": 6.7, "HSE06-D3(BJ)": 6.0, "rev-vdW-DF2": 6.0, "RPBE": null}, "spread_in_decades": 0.7}, {"celsius": 300, "log10_per_second": {"r²SCAN+rVV10": 7.6, "HSE06-D3(BJ)": 7.0, "rev-vdW-DF2": 7.0, "RPBE": null}, "spread_in_decades": 0.6}, {"celsius": 400, "log10_per_second": {"r²SCAN+rVV10": 8.2, "HSE06-D3(BJ)": 7.7, "rev-vdW-DF2": 7.7, "RPBE": null}, "spread_in_decades": 0.5}]}, {"of": "Backwards from the path's end over the saddle. The molecule can desorb instead, so this doesn't rank gases by how readily they react.", "rates": [{"celsius": 100, "log10_per_second": {"r²SCAN+rVV10": -14.4, "HSE06-D3(BJ)": -15.6, "rev-vdW-DF2": -14.7, "RPBE": null}, "spread_in_decades": 1.2}, {"celsius": 200, "log10_per_second": {"r²SCAN+rVV10": -9.1, "HSE06-D3(BJ)": -10.0, "rev-vdW-DF2": -9.3, "RPBE": null}, "spread_in_decades": 0.9}, {"celsius": 300, "log10_per_second": {"r²SCAN+rVV10": -5.6, "HSE06-D3(BJ)": -6.4, "rev-vdW-DF2": -5.7, "RPBE": null}, "spread_in_decades": 0.8}, {"celsius": 400, "log10_per_second": {"r²SCAN+rVV10": -3.1, "HSE06-D3(BJ)": -3.8, "rev-vdW-DF2": -3.3, "RPBE": null}, "spread_in_decades": 0.7}]}]}, "notes": ["HSE06-D3(BJ)'s exact exchange is on VASP's coarser grid (PRECFOCK = Fast). "], "states": {"about": "All of these are r²SCAN+rVV10's, unless a key names another method. An atom's number is its place in the cell, and a bonded neighbour is any atom within about 1.3 times the sum of the covalent radii, which at a saddle can be a mere contact. Energies count from the surface before the step, with any arriving gas far away. An imaginary wavenumber is from DFT's curvature along a direction that the optimiser's model gave, so its size is roughly a lower limit. Stiff vibrations are the harmonic ones above 1300 cm⁻¹, of the atoms around the reacting bonds alone. A slab's gap and edges are those of the whole thin slab at its k-points, surface states and underside included, so they aren't the material's own. Where a molecule has no bound empty level, its LUMO is a state of its box. The dipole is the whole cell's, and is positive where its positive end is on top. Bader's charges are from VASP's smooth valence density, in basins that critic2 found, and in tests lay up to 0.23 e from those of our DFT code (about 6% of Si's, and 10% of H's). ", "in_order": [{"state": "the surface before the step", "is": "a minimum", "lengths_Å": {"O151–H163": 0.97}, "stiff_vibrations_per_cm": [3627, 3880], "bonded_neighbours_Å": {"O151": "H163 0.97, Al155 1.85, Al130 1.92, Al124 2.10", "H163": "O151 0.97", "O170": "H177 0.96, Al155 1.70"}, "bader_charges_e": {"O151": -1.53, "H163": 0.67, "O170": -1.45}, "gap_eV": {"r²SCAN+rVV10": 5.72, "HSE06-D3(BJ)": 6.73}, "band_edges_from_the_vacuum_eV": {"r²SCAN+rVV10": {"highest_filled": -7.48, "lowest_empty": -1.76}, "HSE06-D3(BJ)": {"highest_filled": -8.36, "lowest_empty": -1.63}}, "dipole_e_Å": -0.02}, {"state": "the arriving gas", "is": "a molecule of ZnC₄H₁₀", "lengths_Å": {"Zn183–C185": 1.93}, "bonded_neighbours_Å": {"Zn183": "C185 1.93, C192 1.93", "C185": "H189 1.10, H190 1.10, C184 1.53, Zn183 1.93"}, "bader_charges_e": {"Zn183": 0.74, "C185": -0.27}, "homo_lumo_gap_eV": {"r²SCAN+rVV10": 5.14, "HSE06-D3(BJ)": 5.56}}, {"state": "the adsorbed complex", "is": "a minimum off the path, the lowest that was found with the gas whole, which may lie at another site", "energy_eV": -0.77, "lengths_Å": {"Zn183–C185": 1.96, "Zn183–O170": 2.27, "Zn183–Al155": 3.63}, "bonded_neighbours_Å": {"Al155": "O170 1.73, O141 1.73, O136 1.74, O151 1.84", "O170": "H177 0.96, Al155 1.73, Zn183 2.27", "Zn183": "C192 1.95, C185 1.96, O170 2.27", "C185": "H189 1.10, H190 1.10, C184 1.53, Zn183 1.96"}, "bader_charges_e": {"Al155": 2.48, "O170": -1.46, "Zn183": 0.82, "C185": -0.3, "sum over the atoms from the gas": -0.01}, "gap_eV": {"r²SCAN+rVV10": 3.75, "HSE06-D3(BJ)": 4.42}, "dipole_e_Å": -0.09}, {"state": "the path's start", "is": "a minimum", "energy_eV": -0.67, "lengths_Å": {"H163–C185": 3.44, "Zn183–O170": 2.33, "O151–H163": 0.97, "Zn183–C185": 1.95}}, {"state": "the saddle", "is": "a saddle", "energy_eV": -0.18, "lengths_Å": {"H163–C185": 1.55, "Zn183–O170": 2.13, "O151–H163": 1.24, "Zn183–C185": 2.05}, "angles_deg": {"O151–H163–C185": 164, "Zn183–C185–H163": 73, "C185–Zn183–O170": 94}, "imaginary_wavenumber_per_cm": 1170, "bonded_neighbours_Å": {"O151": "H163 1.24, Al155 1.79, Al130 1.90, Al124 2.09", "H163": "O151 1.24", "O170": "H177 0.96, Al155 1.77, Zn183 2.13", "Zn183": "C192 1.94, C185 2.05, O170 2.13", "C185": "H189 1.09, H190 1.10, C184 1.55, Zn183 2.05"}, "bader_charges_e": {"O151": -1.56, "H163": 0.47, "O170": -1.42, "Zn183": 0.9, "C185": -0.47}, "gap_eV": {"r²SCAN+rVV10": 4.89, "HSE06-D3(BJ)": 5.59}, "dipole_e_Å": 0.35}, {"state": "the path's end", "is": "a minimum", "energy_eV": -2.2, "lengths_Å": {"H163–C185": 1.09, "Zn183–O170": 1.96, "O151–H163": 3.09, "Zn183–C185": 4.39}, "bonded_neighbours_Å": {"O151": "Al155 1.73, Al130 1.80, Al124 1.89", "H163": "C185 1.09", "O170": "H177 0.97, Al155 1.81, Zn183 1.96", "Zn183": "C192 1.95, O170 1.96, O171 2.14", "C185": "H190 1.09, H189 1.09, H163 1.09, C184 1.52"}, "bader_charges_e": {"O151": -1.65, "H163": -0.03, "O170": -1.4, "Zn183": 1.03, "C185": 0.1}, "gap_eV": {"r²SCAN+rVV10": 4.48, "HSE06-D3(BJ)": 5.26}, "dipole_e_Å": 0.62, "other_bonds_since_the_reactants": "O171–Zn183 formed"}, {"state": "the surface after the step", "is": "a minimum", "lengths_Å": {"Zn183–O170": 1.97}, "stiff_vibrations_per_cm": [1453, 3020, 3065, 3790], "bonded_neighbours_Å": {"O151": "Al155 1.73, Al130 1.80, Al124 1.89", "O170": "H177 0.96, Al155 1.81, Zn183 1.97", "Zn183": "C192 1.95, O170 1.97, O171 2.13"}, "bader_charges_e": {"O151": -1.65, "O170": -1.42, "Zn183": 1.04}, "gap_eV": {"r²SCAN+rVV10": 4.39, "HSE06-D3(BJ)": 5.16}, "band_edges_from_the_vacuum_eV": {"r²SCAN+rVV10": {"highest_filled": -6.23, "lowest_empty": -1.84}, "HSE06-D3(BJ)": {"highest_filled": -6.81, "lowest_empty": -1.65}}, "dipole_e_Å": 0.6, "other_bonds_since_the_reactants": "O171–Zn183 formed"}, {"state": "the leaving gas", "is": "a molecule of C₂H₆", "lengths_Å": {"H163–C185": 1.09}, "bonded_neighbours_Å": {"H163": "C185 1.09", "C185": "H163 1.09, H189 1.09, H190 1.09, C184 1.52"}, "bader_charges_e": {"H163": -0.06, "C185": 0.1}, "homo_lumo_gap_eV": {"r²SCAN+rVV10": 8.33, "HSE06-D3(BJ)": 8.75}}]}, "structures": {"about": "Positions in Å of the reacting groups and the atoms that hold them, with the vacuum along +z. The slab is periodic in its plane, so two bonded atoms may be printed a cell apart. The minima and saddles are r²SCAN+rVV10's.", "the path's start": "Al124 6.24 3.63 14.21; Al130 8.14 1.47 14.55; O151 7.78 3.06 15.58; Al155 9.15 4.18 16.09; H163 7.20 2.95 16.35; O170 9.30 4.26 17.81; O171 8.11 9.00 17.80; H177 9.93 3.63 18.19; Zn183 7.58 4.00 19.36; C184 9.22 1.81 20.36; C185 7.92 2.09 19.60; H186 9.40 0.73 20.47; H187 10.10 2.21 19.85; H188 9.21 2.24 21.37; H189 7.08 1.63 20.13; H190 7.98 1.60 18.62; C191 8.34 6.63 20.15; C192 7.17 5.90 19.49; H193 9.26 6.53 19.56; H194 8.14 7.70 20.30; H195 8.57 6.23 21.15; H196 6.25 6.10 20.06; H197 7.00 6.32 18.49", "the saddle": "Al124 6.27 3.62 14.33; Al130 8.13 1.50 14.60; O151 7.80 3.05 15.64; Al155 9.15 4.19 15.96; H163 7.57 2.83 16.84; O170 9.44 4.59 17.65; O171 8.08 8.91 17.80; H177 10.07 4.04 18.12; Zn183 7.49 4.29 18.45; C184 8.76 2.13 19.25; C185 7.57 2.26 18.27; H186 8.67 1.22 19.84; H187 9.71 2.06 18.72; H188 8.84 2.96 19.97; H189 6.62 2.10 18.79; H190 7.65 1.39 17.61; C191 8.27 6.41 20.21; C192 7.04 5.91 19.44; H193 9.14 6.51 19.56; H194 8.08 7.38 20.68; H195 8.56 5.72 21.01; H196 6.20 5.76 20.13; H197 6.72 6.67 18.73", "the path's end": "Al124 6.31 3.59 14.34; Al130 8.13 1.53 14.60; O151 7.75 3.07 15.46; Al155 9.00 4.16 15.96; H163 7.64 2.57 18.50; O170 9.13 4.75 17.67; O171 8.18 8.22 17.72; H177 9.40 4.13 18.36; Zn183 8.09 6.21 18.46; C184 9.48 2.32 19.66; C185 8.08 1.89 19.24; H186 9.91 1.62 20.39; H187 10.18 2.32 18.82; H188 9.49 3.30 20.15; H189 7.40 1.85 20.09; H190 8.13 0.90 18.77; C191 7.74 7.25 21.18; C192 7.04 6.43 20.09; H193 8.05 8.24 20.82; H194 7.09 7.41 22.04; H195 8.65 6.75 21.54; H196 6.77 5.44 20.48; H197 6.10 6.91 19.79"}, "run_times": ["search for the step's paths with the learned potential PET-MAD and D3(BJ) (197 atoms): 7,578 s on 16 vCPUs (AMD EPYC).", "first guesses at the step's saddles with the learned potential PET-MAD and D3(BJ) (197 atoms): 989 s on 16 vCPUs (AMD EPYC).", "searches for saddles and their ends with a learned potential, and not DFT, 3 runs (197 atoms): 55 to 438 s each on one shared H100.", "turning groups about their bonds, with no energies: 6 s on 4 vCPUs (AMD EPYC).", "relaxations with a learned potential, and not DFT, 2 runs (189 to 197 atoms): 54 to 74 s each on one shared H100.", "checks of the proposed structures with the learned potential PET-MAD and D3(BJ), 2 runs (197 atoms): 73 to 437 s each on 8 vCPUs (AMD EPYC).", "r²SCAN+rVV10 relaxation in VASP, with the learned potential PET-MAD choosing the steps, 11 runs (182 to 197 atoms): 766 to 2,799 s each on 32 vCPUs (AMD EPYC, Intel Xeon).", "r²SCAN+rVV10 single point in VASP, after a rough start in RPBE, 14 runs (182 to 197 atoms): 436 to 1,159 s each on 32 vCPUs (AMD EPYC, Intel Xeon).", "r²SCAN+rVV10 relaxation of a molecule in VASP, with the learned potential PET-MAD choosing the steps, 5 runs (8 to 15 atoms): 137 to 7,446 s each on 8 vCPUs (AMD EPYC, Intel Xeon).", "r²SCAN+rVV10 single point of a molecule in VASP, after a rough start in RPBE, 3 runs (8 to 15 atoms): 108 to 295 s each on 8 vCPUs (AMD EPYC, Intel Xeon).", "r²SCAN+rVV10 search for saddles and their ends in VASP, with the learned potential PET-MAD choosing the steps (197 atoms): 40,545 s on 32 vCPUs (AMD EPYC).", "search for the lowest product with the learned potential PET-MAD and D3(BJ) (197 atoms): 719 s on 16 vCPUs (AMD EPYC).", "relaxations with the learned potential PET-MAD and D3(BJ) (189 atoms): 300 s on 16 vCPUs (AMD EPYC).", "rev-vdW-DF2 single point in VASP, after a rough start in RPBE, 6 runs (182 to 197 atoms): 523 to 842 s each on 16 vCPUs (AMD EPYC, Intel Xeon).", "RPBE single point in VASP, after a rough start in RPBE, 6 runs (182 to 197 atoms): 289 to 583 s each on 16 vCPUs (AMD EPYC).", "HSE06-D3(BJ) single point in VASP, after a rough start in RPBE, 6 runs (182 to 197 atoms): 1,004 to 1,748 s each on 32 vCPUs (AMD EPYC, Intel Xeon).", "rev-vdW-DF2 single point of a molecule in VASP, after a rough start in RPBE, 2 runs (8 to 15 atoms): 50 to 184 s each on 8 vCPUs (AMD EPYC).", "RPBE single point of a molecule in VASP, after a rough start in RPBE, 2 runs (8 to 15 atoms): 20 to 129 s each on 8 vCPUs (AMD EPYC).", "HSE06-D3(BJ) single point of a molecule in VASP, after a rough start in RPBE, 2 runs (8 to 15 atoms): 39 to 168 s each on 8 vCPUs (AMD EPYC).", "r²SCAN+rVV10 force constants by finite differences in VASP, 5 runs (182 to 197 atoms): 6,237 to 19,310 s each on 32 vCPUs (AMD EPYC).", "r²SCAN+rVV10 force constants by finite differences in VASP, 2 runs (8 to 15 atoms): 1,386 to 5,890 s each on 8 vCPUs (AMD EPYC, Intel Xeon)."]}